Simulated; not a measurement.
{"formula": "K2AgAs", "space_group": "Cmcm", "property": "lattice thermal conductivity", "of": {"temperature_K": 600}, "method": {"name": "the phonons' Boltzmann equation with three-phonon, four-phonon and isotope scattering, and wave-like tunnelling between branches, on forces from r²SCAN+rVV10", "program": "The DFT code, phono3py 4.13 and FourPhonon 1.3, with our own scripts for the force constants", "known_error": "In our tests near 300 K, some in PBEsol, crystals that were too anharmonic for this method or had imaginary modes came out at 0.3 to 4 times the measured value."}, "notes": ["Wavevectors q are in the reciprocal axes of the conventional cell.", "The remaining notes are on the crystal's structure and ground state.", "The gap in r²SCAN+rVV10 is typically 20 to 30% too narrow, by our tests."], "caution": "Some of these results are doubtful; see the notes after them.", "structure": {"cell": {"a": 9.894, "b": 7.873, "c": 5.949}, "sites": [["K", "8g", 0.1713, 0.3577, 0.25], ["Ag", "4a", 0, 0, 0], ["As", "4c", 0, 0.7391, 0.25]], "relaxed_in": "r²SCAN+rVV10", "starting_structure": "a measured one from the Crystallography Open Database"}, "values": {"conductivity_W_per_m_K": null}, "ground_state": {"method": "r²SCAN+rVV10", "program": "dft", "energy_above_hull_meV_per_atom": 0, "magnetic_order": "none"}, "notes_on_the_results": {"notes": ["The conductivity isn't settled, since in displacements as large as thermal motion's at 600 K the cubic forces are 35.2% of the harmonic ones, and we trust force constants of the lattice at rest only up to 30%. Its phonons' widths are on average 7.1% of their frequencies. The fitted force constants give no imaginary phonon.", "The solution itself came to 0.78 W/(m K), as a mean over directions. That and the figures below may be far off, and count as no values. In our tests, crystals that were too anharmonic mostly came out at 0.4 to 0.9 times their measured conductivities, but CuI at 4 times. The force constants were fitted to the forces in 140 randomly displaced supercells, with Born charges found by perturbation theory with r²SCAN.", "By direction, the solution came to 0.74 W/(m K) along a, 0.70 along b and 0.90 along c.", "The heat capacity is 1.42 MJ/(m³ K). In displacements as large as classical thermal motion's, the cubic forces are 35% of the harmonic ones. The strongest bonds set that figure, which says little of a loosely held atom. Over all the modes, most of which carry little heat, the phonons' widths are on average 7.1% of their frequencies. Four-phonon collisions make 19% of the scattering of those that carry the heat.", "Half of the heat is carried by phonons below 38 cm⁻¹, and nine tenths below 105, in a spectrum that reaches 240. Half is carried by free paths of over 6.2 nm, in modes that hold 1.8% of the heat capacity. Half is carried by phonons that are faster than 1.8 km/s, and half by those that live longer than 3.2 ps. These medians follow whichever modes still carry the heat, so more scattering can raise them.", "By frequency, in steps of 20 cm⁻¹ from zero, the shares of the heat are 20, 34, 23, 6, 6, 5 and 2%, with 4% above 140. By branch, counted from the lowest at each wavevector, the first 6 carry 25, 27, 24, 2, 1 and 1%, and the other 18 together 19%.", "These are the 8 modes with the largest shares of the heat on this mesh of 1,386 wavevectors, each with its number of equivalent wavevectors, its frequency, speed and lifetime, and their joint share: branch 3 at q = (0, 1/9, 0), ×2, 17 cm⁻¹, 3.5 km/s, 20 ps, 1.8%; branch 3 at q = (1/7, 1/9, 1/11), ×8, 28 cm⁻¹, 3.4 km/s, 6.5 ps, 1.7%; branch 2 at q = (1/7, 1/9, 1/11), ×8, 19 cm⁻¹, 2.6 km/s, 10 ps, 1.6%; branch 2 at q = (0, 1/9, 0), ×2, 12 cm⁻¹, 2.4 km/s, 38 ps, 1.6%; branch 3 at q = (1/7, 0, 0), ×2, 18 cm⁻¹, 3.5 km/s, 17 ps, 1.6%; branch 2 at q = (0, 0, 1/11), ×2, 13 cm⁻¹, 2.5 km/s, 31 ps, 1.5%; branch 1 at q = (1/7, 1/9, 0), ×4, 14 cm⁻¹, 2.2 km/s, 22 ps, 1.3%; branch 3 at q = (0, 1/9, 1/11), ×4, 27 cm⁻¹, 3.6 km/s, 7.7 ps, 1.3%. The modes nearest Γ also stand for the longer waves that the mesh misses, so their shares, and those of the lowest frequencies, depend on the mesh. The four-phonon rates are sampled at random, so the lifetime and share of a mode that is scattered mostly that way can be far off.", "It would be 23% higher without four-phonon scattering, the same with one isotope of each element, and the same by relaxation times, which treat every collision as resisting the flow. Tunnelling between modes gives 19% of it, or 0.15 W/(m K), which is left out of the shares of the heat above. Our own correction for the longest sound waves, which phono3py's mesh samples poorly, gives 7% of the conductivity. In grains of 100 nm, whose walls scatter every phonon, it is 0.70 W/(m K), or 90% as much. That includes 0.15 W/(m K) of tunnelling, which was calculated again with the walls' scattering added to the modes' widths. Of the heat in those grains, tunnelling aside, half is carried below 41 cm⁻¹ and nine tenths below 109, and the lowest three branches carry 74%. With tunnelling, the conductivity within such a grain is 0.66 W/(m K) along a, 0.61 along b and 0.82 along c. Tunnelling isn't calculated again for the mean values without four-phonon scattering and with one isotope of each element, but is held at 0.15 W/(m K).", "By the fitted force constants, the lowest optical mode at Γ is 66 cm⁻¹, moving the atoms mostly along a, with 100% of its kinetic energy on Ag; and the lowest mode of the waves that double the cell, at the zone-boundary point q = (1, 0, 0), is 38 cm⁻¹, moving the atoms mostly along b, with 54% of its kinetic energy on Ag, 34% on As and 12% on K. Under 40 cm⁻¹ the fit can be off by tens of cm⁻¹, and can hide a weak instability. A mode can be low because its atoms are heavy, so these shares needn't show which atom is held most loosely.", "At 600 K its phonons are strongly damped. Heat then also shifts their frequencies, which is left out, and can change the value by a third or more.", "A separate calculation of its harmonic spectrum, by frozen waves, found no imaginary mode at its own wavevectors.", "The remaining notes are on the crystal's structure and ground state.", "The crystal's relaxation began in space group C222_1 with 8 atoms in the primitive cell, and ended within 0.03 Å of the higher symmetry of space group Cmcm."]}, "run_times": {"this_property": ["Drawing of randomly displaced supercells: 1 s on 4 vCPUs (Intel Xeon).", "r²SCAN+rVV10 single point, 124 runs: from 9 s (32 atoms, 6 k-points) to 32 s (40 atoms, 16 k-points) on 16 vCPUs, summing to 30 min.", "r²SCAN+rVV10 single point, 20 runs (24 atoms): from 17 s (2×2×2 k-mesh) to 25 s (9 k-points) on 4 vCPUs (AMD EPYC), summing to 6.8 min.", "r²SCAN DFPT permittivity and Born charges with their ground state (8 atoms, 72 k-points, 480-point k-mesh for the density and further k-points of its own for the field's response): 56 s on 16 vCPUs (AMD EPYC).", "phono3py and FourPhonon, phonon Boltzmann transport with three-phonon scattering and randomly sampled four-phonon processes, after a fit of force constants to given forces (8 atoms, 1,386 three-phonon q-points): 4.3 min on 16 vCPUs (Intel Xeon).", "Together these used 9.8 vCPU-hours."]}}